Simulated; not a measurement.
{"title": "The residual resistivity of amorphous Ti54B36N10", "composition, at.%": {"Ti": 54.3, "B": 35.7, "N": 10.0}, "series": ["The residual resistivity of amorphous Ti–B–N with Ti:B about 3:2", "The residual resistivity of amorphous Ti–B–N with about 10 at.% N"], "method": "The Kubo–Greenwood formula, summed by our own script on the levels and velocities of plane-wave PAW DFT in VASP 6.6.1, in r²SCAN, PBEsol and LDA, all on structures that PBEsol relaxed at 520 eV on 2×2×2 k-points. Each method has one self-consistent run on each cell, on 8 other inequivalent k-points, at 400 eV, with a Gaussian smearing of 0.1 eV and the PBE PAW datasets B, N and Ti_pv. The runs have no spin, and no moments were tried. A periodic cell conducts perfectly by itself, so each one's conductivity, as a mean over directions, was summed with an added scattering rate η of 0.1 to 0.5 eV (a Lorentzian's half width), and fitted to 1/(ρ + aη) + cη. The result is the cells' mean ρ, and the extrapolation is our own. The atoms are at rest, so it leaves out phonons, as well as grain boundaries, surfaces, spin–orbit coupling and localisation beyond the cell.", "structures found by": "Three glasses of 140 atoms in a cube were quenched on the learned potential PET-MAD-XS, which has no spin, with every mass set to 40 u. Each random packing was held at 4200 K for 4 ps, cooled to 1260 K at a fixed volume, in 20 ps, and then further at zero pressure. The learned potential PET-MAD relaxed its atoms, and PBEsol then relaxed those and its volume. That is a far faster quench than any real one, and a deposited film may be less dense, differently ordered, partly crystalline or of several phases.", "our tests": "We haven't tested the size of the glass's cell, or the speed of its quench.", "lab check": "This method missed its lab check on glasses. r²SCAN (or PBEsol, for one with moments) was off by a factor of 1.5 on average, where our limit for passing is 1.35, against the measured resistivities of 14 amorphous alloys of transition metals with Si, Al or N. It was too low for 12 of them, and sevenfold too low for the richest in Si. It also put two of Ti with Si in the wrong order, among three pairs that differ only in composition. All were of two elements, only one had N, and none had Cu, Ru, Rh, Ir, B, C, O or two transition metals.", "results": {"r²SCAN": {"the residual resistivity, in µΩ·cm": 218, "the same from each cell alone, µΩ·cm": [217, 223, 215], "the same from η of 0.2 to 0.6 eV, µΩ·cm": 216, "states at the Fermi level, per eV and atom": 0.55}, "PBEsol": {"the residual resistivity, in µΩ·cm": 208, "the same from each cell alone, µΩ·cm": [208, 208, 207], "the same from η of 0.2 to 0.6 eV, µΩ·cm": 206, "states at the Fermi level, per eV and atom": 0.61}, "LDA": {"the residual resistivity, in µΩ·cm": 205, "the same from each cell alone, µΩ·cm": [207, 205, 204], "the same from η of 0.2 to 0.6 eV, µΩ·cm": 204, "states at the Fermi level, per eV and atom": 0.62}}, "the methods' range, as % of their mean": 6, "each element's rough share of the states at the Fermi level within the atoms' spheres, in r²SCAN, %": {"Ti": 93, "B": 6, "N": 1}, "the relaxed cells, in PBEsol": {"density, g/cm³": 4.63, "shortest and typical distance from an atom of the first element to the nearest of the second, Å": {"N–N": [2.47, 2.94], "N–B": [1.43, 2.9], "N–Ti": [1.91, 1.99], "B–B": [1.62, 1.73], "B–Ti": [2.06, 2.24], "Ti–Ti": [2.38, 2.68]}}, "the first cell": {"vectors, Å": [[11.633, 0.0, 0.0], [0.0, 11.633, 0.0], [0.0, 0.0, 11.633]], "atoms, Å": [["B", 2.65, 0.76, 3.99], ["B", 5.2, 3.81, 4.16], ["B", 3.29, 7.58, 0.16], ["B", 0.95, 7.89, 5.6], ["B", 9.49, 7.71, 0.38], ["B", 9.88, 3.15, 2.52], ["B", 7.45, 1.26, 5.45], ["B", 2.13, 4.2, 7.09], ["B", 8.68, 2.13, 1.93], ["B", 1.63, 10.1, 0.26], ["B", 10.66, 10.21, 8.25], ["B", 10.77, 8.62, 11.29], ["B", 0.01, 8.91, 8.74], ["B", 6.29, 4.67, 3.17], ["B", 2.21, 6.71, 5.33], ["B", 3.15, 9.4, 9.3], ["B", 5.02, 7.58, 0.23], ["B", 7.71, 1.07, 7.91], ["B", 1.23, 3.66, 5.59], ["B", 2.69, 2.58, 1.5], ["B", 6.07, 6.39, 11.03], ["B", 6.78, 0.36, 4.18], ["B", 1.44, 0.44, 9.62], ["B", 8.49, 0.28, 6.46], ["B", 8.11, 8.49, 6.21], ["B", 0.39, 10.87, 1.13], ["B", 2.68, 4.33, 1.95], ["B", 7.71, 9.97, 9.98], ["B", 0.12, 9.14, 4.86], ["B", 3.96, 8.74, 7.85], ["B", 8.32, 4.51, 7.39], ["B", 11.62, 7.2, 8.69], ["B", 7.24, 8.48, 9.08], ["B", 2.44, 6.36, 10.83], ["B", 4.22, 10.09, 6.8], ["B", 8.21, 7.77, 7.82], ["B", 4.49, 1.65, 7.21], ["B", 8.43, 6.68, 1.37], ["B", 2.31, 8.67, 1.06], ["B", 7.32, 11.51, 9.2], ["B", 8.43, 4.22, 5.67], ["B", 8.88, 8.06, 4.77], ["B", 1.8, 1.37, 2.52], ["B", 9.03, 10.83, 2.51], ["B", 9.89, 4.58, 6.68], ["B", 2.1, 10.55, 10.21], ["B", 2.4, 4.99, 5.51], ["B", 3.96, 0.09, 6.39], ["B", 8.3, 0.46, 1.59], ["B", 10.12, 9.18, 4.56], ["N", 3.2, 9.38, 3.86], ["N", 5.64, 0.36, 3.24], ["N", 8.18, 3.74, 11.22], ["N", 5.14, 7.13, 3.78], ["N", 10.29, 2.15, 8.47], ["N", 0.33, 6.87, 2.67], ["N", 4.87, 0.05, 10.37], ["N", 10.04, 4.86, 10.05], ["N", 10.06, 0.46, 10.98], ["N", 0.86, 3.68, 9.62], ["N", 5.4, 4.87, 7.18], ["N", 0.87, 0.15, 6.21], ["N", 5.31, 5.54, 10.06], ["N", 0.18, 4.85, 0.64], ["Ti", 6.11, 11.57, 6.81], ["Ti", 4.8, 3.54, 1.92], ["Ti", 8.54, 6.36, 6.14], ["Ti", 6.6, 3.08, 6.98], ["Ti", 1.75, 8.06, 3.49], ["Ti", 4.43, 4.24, 8.88], ["Ti", 11.19, 6.25, 10.89], ["Ti", 10.45, 5.73, 1.92], ["Ti", 3.96, 8.14, 5.27], ["Ti", 0.41, 1.47, 4.53], ["Ti", 8.28, 10.08, 7.73], ["Ti", 8.32, 5.89, 3.64], ["Ti", 0.37, 5.8, 6.52], ["Ti", 4.95, 1.61, 4.8], ["Ti", 10.82, 7.1, 4.27], ["Ti", 9.56, 8.46, 9.6], ["Ti", 11.11, 10.62, 3.21], ["Ti", 3.81, 5.65, 3.68], ["Ti", 0.05, 8.62, 1.5], ["Ti", 4.26, 7.37, 9.68], ["Ti", 9.48, 0.37, 9.04], ["Ti", 6.06, 8.44, 7.06], ["Ti", 6.24, 6.52, 1.95], ["Ti", 7.51, 3.08, 4.11], ["Ti", 9.23, 10.32, 0.31], ["Ti", 2.75, 3.02, 3.83], ["Ti", 0.54, 3.3, 2.0], ["Ti", 3.72, 6.16, 7.07], ["Ti", 6.76, 10.49, 2.35], ["Ti", 7.07, 8.45, 11.55], ["Ti", 10.64, 11.0, 5.98], ["Ti", 3.93, 9.97, 11.46], ["Ti", 3.6, 0.08, 8.81], ["Ti", 8.85, 8.53, 2.58], ["Ti", 2.25, 10.56, 2.46], ["Ti", 11.47, 10.67, 10.49], ["Ti", 10.63, 0.99, 1.29], ["Ti", 9.8, 5.92, 8.44], ["Ti", 6.5, 1.7, 1.98], ["Ti", 10.2, 3.75, 0.1], ["Ti", 4.65, 10.62, 4.4], ["Ti", 9.2, 1.04, 3.88], ["Ti", 6.02, 5.73, 5.3], ["Ti", 10.47, 4.07, 4.58], ["Ti", 5.89, 1.53, 9.19], ["Ti", 2.37, 2.46, 8.91], ["Ti", 10.49, 8.38, 6.81], ["Ti", 7.88, 4.26, 1.51], ["Ti", 1.1, 5.27, 3.75], ["Ti", 1.39, 10.38, 7.93], ["Ti", 0.04, 3.48, 7.75], ["Ti", 6.66, 8.3, 4.31], ["Ti", 1.81, 0.8, 0.21], ["Ti", 1.86, 7.95, 7.65], ["Ti", 1.95, 10.44, 5.23], ["Ti", 4.13, 3.74, 6.1], ["Ti", 1.43, 8.3, 10.46], ["Ti", 1.85, 3.92, 11.35], ["Ti", 6.7, 5.89, 8.46], ["Ti", 6.52, 11.41, 11.42], ["Ti", 8.24, 10.34, 4.83], ["Ti", 6.26, 3.84, 10.87], ["Ti", 5.54, 10.04, 9.14], ["Ti", 4.3, 8.39, 2.35], ["Ti", 4.24, 1.86, 11.29], ["Ti", 2.32, 1.63, 6.3], ["Ti", 9.28, 2.34, 6.62], ["Ti", 0.16, 0.93, 7.84], ["Ti", 4.11, 5.41, 0.17], ["Ti", 1.62, 5.49, 8.99], ["Ti", 4.01, 0.76, 2.13], ["Ti", 1.64, 6.26, 1.26], ["Ti", 8.38, 1.65, 11.28], ["Ti", 8.36, 5.83, 10.94], ["Ti", 8.78, 3.4, 9.22], ["Ti", 11.38, 2.01, 10.21]]}, "notes_on_the_results": {"doubts": ["Up to 4 of a cell's light atoms ended within 1.6 Å of another, and so are bonded to each other."]}, "run_times": ["melting and quenching, on the learned potential PET-MAD-XS, 3 runs (140 atoms): 1,588 to 1,692 s each on 4 vCPUs (AMD EPYC).", "relaxations with the learned potential PET-MAD, and not DFT, 3 runs (140 atoms): 22 to 26 s each on 4 vCPUs (AMD EPYC).", "PBEsol relaxation, in VASP, 5 runs (140 atoms): 521 to 3,526 s each on 32 vCPUs (AMD EPYC, Intel Xeon).", "r²SCAN single point with optical matrix elements, in VASP, 3 runs (140 atoms): 667 to 1,167 s each on 32 vCPUs (AMD EPYC).", "PBEsol single point with optical matrix elements, in VASP, 3 runs (140 atoms): 733 to 1,163 s each on 32 vCPUs (AMD EPYC, Intel Xeon).", "LDA single point with optical matrix elements, in VASP, 3 runs (140 atoms): 498 to 1,072 s each on 32 vCPUs (AMD EPYC)."]}